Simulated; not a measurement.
{"formula": "CaZn2(AsO4)2·4H2O", "space_group": "Pc", "property": "a calculation that gave no result", "of": {"calculation": "Bader's analysis"}, "method": {"name": "Bader's analysis, for the crystal as relaxed in r²SCAN", "program": "dft"}, "notes": ["The remaining notes are on the crystal's structure and ground state.", "The gap in r²SCAN is typically 20 to 30% too narrow, by our tests."], "structure": {"cell": {"a": 9.365, "b": 5.315, "c": 10.909, "beta": 92.15}, "sites": [["Ca", "2a", 0.0044, 0.2321, 0.0024], ["Zn", "2a", 0.4931, 0.0442, 0.8933], ["Zn", "2a", 0.4977, 0.4506, 0.5943], ["H", "2a", 0.0453, 0.4344, 0.7249], ["H", "2a", 0.0418, 0.2366, 0.3568], ["H", "2a", 0.1999, 0.1529, 0.6188], ["H", "2a", 0.2515, 0.0843, 0.182], ["H", "2a", 0.7469, 0.3671, 0.8484], ["H", "2a", 0.8232, 0.3775, 0.3848], ["H", "2a", 0.9334, 0.2962, 0.6371], ["H", "2a", 0.9421, 0.0648, 0.2714], ["As", "2a", 0.3099, 0.4752, 0.3335], ["As", "2a", 0.6786, 0.0296, 0.1551], ["O", "2a", 0.1391, 0.4787, 0.8693], ["O", "2a", 0.1915, 0.0288, 0.1117], ["O", "2a", 0.3364, 0.3911, 0.6966], ["O", "2a", 0.3403, 0.1626, 0.3274], ["O", "2a", 0.4246, 0.3864, 0.94], ["O", "2a", 0.572, 0.1163, 0.5433], ["O", "2a", 0.6368, 0.333, 0.1699], ["O", "2a", 0.6432, 0.1296, 0.7844], ["O", "2a", 0.8122, 0.4486, 0.9087], ["O", "2a", 0.8521, 0.0047, 0.6263], ["O", "2a", 0.9729, 0.0968, 0.3571], ["O", "2a", 1.0001, 0.439, 0.6425]], "relaxed_in": "r²SCAN", "starting_structure": "a measured one from the Crystallography Open Database"}, "ground_state": {"method": "r²SCAN", "program": "dft", "energy_above_hull_meV_per_atom": 11, "magnetic_order": "none"}, "notes_on_the_results": {"notes": ["The DFT code has no result, since this run didn't finish."]}, "run_times": {"this_calculation": ["r²SCAN single point with Bader charges, stopped by an error, 3 runs (50 atoms, 72 k-points): 3.4 to 5.2 min each on 16 vCPUs (AMD EPYC), summing to 12 min."]}}